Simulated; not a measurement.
{"formula": "Rb4YPu3O12", "space_group": "Immm", "property": "relaxed structure and formation energy", "method": {"name": "r²SCAN+U (U = 1 eV on Pu)", "program": "dft", "known_error": "On 18 oxides and halides of Np and Pu in our tests, each left out of the fit of its elements' energies, it missed measured formation enthalpies by 0.04 eV per atom on average, but, partly against estimated enthalpies, it put some halides 0.05 to 0.27 too low."}, "notes": ["A learned potential took the relaxation's first steps, and DFT finished it. No distortion of lower symmetry was looked for, except any that an order of spins or orbitals brings, so the crystal may be unstable against one.", "The values with spin–orbit coupling rest on a further run, with no atom moved and the spins started along c. All the others leave it out.", "The hull is built from a list of measured and predicted phases of these elements, in the same method. Most of those were relaxed by a learned potential and then loosely by DFT, which in a few left the potential's cell as it was.", "The energies of the metals with a U, and of O₂, F₂ and Cl₂, each have a shift that is fitted to measured formation enthalpies.", "The density takes Pu's mass number as 244.", "A label such as Pu1 counts that element's sites, in the structure's order.", "The formation energy is relative to bcc Rb, hcp Y (ferromagnetic in r²SCAN, unlike the real metal; the moments lower that metal by about 40 meV per Y atom), Pu's fitted energy and O₂'s fitted energy.", "Our list of phases has no other structure of this formula, so none was compared.", "The moments on plutonium are the spins alone, without the orbital moment, which opposes the spin and is usually as large or larger. The real moments on plutonium, and their order, may be quite different, or they may vanish.", "Plutonium has no stable isotope, so this crystal is radioactive.", "The formation energy isn't corrected for spin–orbit coupling.", "In our tests on NpO₂ and PuO₂, the gap in r²SCAN+U was 0.9 to 1.4 eV too narrow (against the measured gaps in McCleskey et al., J. Appl. Phys. 113, 013515, 2013).", "With spin–orbit coupling a gap in r²SCAN+U is usually too narrow, so it needn't be nearer the real one than the gap without.", "r²SCAN+U can choose the wrong magnetic order, or give one to a crystal that really has none.", "With a U, an order of the f orbitals can distort a crystal far more than it really does."], "caution": "Some of these results are doubtful; see the notes after them.", "values": {"formation_energy_eV_per_atom": -2.723, "energy_above_hull_meV_per_atom": 45, "band_gap_eV": 1.25, "density_g_per_cm3": 7.06, "volume_Å3_per_atom": 15.93, "magnetic_order": "antiferromagnetic", "kind_of_order_is_decided_in_this_method": true, "net_moment_μB_per_formula_unit": 0.0, "band_gap_with_spin_orbit_eV": 1.02, "dimensions_of_bonding": 3, "is_polar": false, "nearest_neighbours_Å": {"Pu–O": 1.97, "Y–O": 2.27, "Rb–O": 3.04}, "neighbours": {"Rb": "12 O (2 at 3.04 and 10 at 3.05 Å) [RbO₁₂ cuboctahedron]", "Y": "6 O (2 at 2.27 and 4 at 2.30 Å) [YO₆ octahedron]", "Pu1": "6 O (2 at 2.03, 2 at 2.11 and 2 at 2.33 Å) [PuO₆ octahedron, uneven bonds]", "Pu2": "6 O (2 at 2.00, 2 at 2.04 and 2 at 2.20 Å) [PuO₆ octahedron]", "Pu3": "6 O (2 at 1.97, 2 at 2.01 and 2 at 2.26 Å) [PuO₆ octahedron, uneven bonds]", "O1, O3 and O5": "1 Pu at 2.00 to 2.03 Å, 1 Y at 2.27 to 2.30 Å and 4 Rb at 3.05 Å", "O2 and O4": "2 Pu at 2.04 to 2.26 Å (180° apart) and 4 Rb at 3.04 to 3.05 Å", "O6": "2 Pu at 1.97 and 2.33 Å (180° apart) and 4 Rb at 3.05 Å"}, "shortest_distances_of_other_pairs_Å": {"Rb–Y": 3.73, "Rb–Pu": 3.73}, "lowest_mixture_of_other_formulas": [{"formula": "Rb2PuO4", "space_group": "I4/mmm", "share_of_atoms": 0.7, "formation_energy_eV_per_atom": -2.441, "structure_is_from": "the Materials Project"}, {"formula": "YPuO4", "space_group": "R-3m", "share_of_atoms": 0.3, "formation_energy_eV_per_atom": -3.532, "structure_is_from": "OQMD"}], "energy_above_that_mixture_meV_per_atom": 45}, "structure": {"cell": {"a": 8.601, "b": 8.604, "c": 8.611}, "sites": [["Rb", "8k", 0.25, 0.25, 0.25], ["Y", "2a", 0, 0, 0], ["Pu", "2b", 0, 0.5, 0.5], ["Pu", "2c", 0.5, 0.5, 0], ["Pu", "2d", 0.5, 0, 0.5], ["O", "4e", 0.2639, 0, 0], ["O", "4f", 0.2632, 0.5, 0], ["O", "4g", 0, 0.2669, 0], ["O", "4h", 0, 0.2552, 0.5], ["O", "4i", 0, 0, 0.2676], ["O", "4j", 0.5, 0, 0.2709]], "relaxed_in": "r²SCAN+U (U = 1 eV on Pu)", "before_relaxation": {"source": "a calculated one from the Alexandria database", "space_group": "Im-3m", "cell": {"a": 8.645}, "sites": [["Rb", "8c", 0.25, 0.25, 0.25], ["Y", "2a", 0, 0, 0], ["Pu", "6b", 0, 0.5, 0.5], ["O", "12d", 0.25, 0, 0.5], ["O", "12e", 0.2667, 0, 0]]}}, "notes_on_the_results": {"notes": ["The crystal's relaxation began in space group Im-3m with 20 atoms in the primitive cell, and didn't keep that symmetry.", "Through its 6 O, Y shares corners with 6 Pu. Through its 6 O, each Pu shares corners with 2 Y and 4 Pu (Pu–O–Pu 180°). That count leaves out Rb.", "Occupations of the f shells' natural orbitals, out of 1 for each spin, with U = 1 eV on Pu: Pu3, majority 0.99, 0.98, 0.53, 0.47, 0.25, 0.22, 0.18 and minority 0.32, 0.31, 0.19, 0.17, 0.14, 0.09, 0.00; Pu1, majority 0.99, 0.98 × 2, 0.45, 0.34, 0.18, 0.14 and minority 0.24, 0.20, 0.12, 0.11, 0.06, 0.05, 0.00; Pu2, majority 0.99, 0.98, 0.52, 0.44, 0.28, 0.24, 0.20 and minority 0.30, 0.27, 0.21, 0.16, 0.14, 0.09, 0.00. These 5f orbitals are found without spin–orbit coupling, which would mix them, so the real states are combinations of them.", "The electrons with a U may settle in several states, and this is the lowest that a search found in this cell. The orbitals with a U have less symmetry than the starting structure, and the atoms were free to follow.", "Whether the band gap is direct is left open, since the calculated cell, of 40 atoms, is nearly 8 copies of a smaller one, whose bands it folds together.", "Its band edges weren't searched for again with spin–orbit coupling, so its gap with that may be too wide."]}, "run_times": {"relaxation_and_ground_state": ["The learned potential PET-OMat, first guess at the structure, which DFT may not use (20 atoms): 11 s on 4 vCPUs (AMD EPYC).", "r²SCAN+U single point, 5 runs (20 atoms, 3×3×3 k-mesh, spin-polarised): 46 s to 12 min each on 4 vCPUs (Intel Xeon), summing to 15 min.", "r²SCAN+U single point, 35 runs: from 11 s (20 atoms, 3×3×3 k-mesh, spin-polarised) to 7.9 min (20 atoms, 6×6×6 k-mesh, spin-polarised) on 16 vCPUs, summing to 62 min.", "r²SCAN+U search for the lowest filling of the orbitals, 3 runs (spin-polarised, light settings): from 1.9 min (40 atoms, 4 k-points) to 3.5 min (20 atoms, 8 k-points) on 4 vCPUs (Intel Xeon), summing to 8.6 min.", "r²SCAN+U relaxation, 7 runs (spin-polarised): from 5.3 min (20 atoms, 5×5×5 k-mesh, 4 steps) to 55 min (20 atoms, 4×4×4 k-mesh, 31 steps) on 16 vCPUs, summing to 2.6 h.", "r²SCAN+U single point with band energies, 4 runs (40 atoms, spin-polarised): from 2.0 min (12 k-points, bands at 12 k-points) to 20 min (75 k-points, bands at 95 k-points) on 16 vCPUs (Intel Xeon), summing to 43 min.", "r²SCAN+U+SOC single point with band energies (40 atoms, 12 k-points, bands at 12 k-points): 25 min on 16 vCPUs (Intel Xeon).", "Together these used 78 vCPU-hours."]}}